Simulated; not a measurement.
{"formula": "MoZn5Al8", "space_group": "I-4m2", "property": "electric field gradients and quadrupole couplings", "method": {"name": "r²SCAN", "program": "dft", "known_error": "In our tests on 74 crystals, 83 quadrupole couplings of various elements lay typically 10% from the measured ones, and within 25% four times in five, though small ones can be far off."}, "notes": ["The gradients are for atoms at rest. Vzz is the tensor's principal value of largest size. A coupling is the size of eQVzz/h, for the isotope's tabulated quadrupole moment Q (Stone, IAEA, INDC(NDS)-0833, 2021). A site's number counts its element's sites in the structure's order."], "caution": "Some of these results are doubtful; see the notes after them.", "values": {"sites": {"Mo": {"Vzz_1e21_V_per_m2": null}, "Zn1": {"Vzz_1e21_V_per_m2": 7.34, "asymmetry": 0.0, "isotope": "67Zn", "quadrupole_coupling_size_MHz": 21.6, "highest_NQR_line_MHz": 6.49}, "Zn2": {"Vzz_1e21_V_per_m2": 2.2, "asymmetry": 0.26, "isotope": "67Zn", "quadrupole_coupling_size_MHz": 6.48, "highest_NQR_line_MHz": 1.92}, "Al1": {"Vzz_1e21_V_per_m2": -3.34, "asymmetry": 0.35, "Vzz_axis": "at right angles to c (towards a neighbouring Mo)", "isotope": "27Al", "quadrupole_coupling_size_MHz": 11.9, "highest_NQR_line_MHz": 3.48}, "Al2": {"Vzz_1e21_V_per_m2": -3.34, "asymmetry": 0.31, "Vzz_axis": "towards a neighbouring Mo", "isotope": "27Al", "quadrupole_coupling_size_MHz": 11.8, "highest_NQR_line_MHz": 3.48}}}, "structure": {"cell": {"a": 8.402, "c": 6.424}, "sites": [["Mo", "2a", 0, 0, 0], ["Zn", "2c", 0, 0.5, 0.25], ["Zn", "8i", 0.28, 0, 0.286], ["Al", "8g", 0.2192, 0.2192, 0], ["Al", "8i", 0.1865, 0, 0.6785]], "relaxed_in": "r²SCAN", "starting_structure": "a calculated one from the Alexandria database"}, "ground_state": {"method": "r²SCAN", "program": "dft", "energy_above_hull_meV_per_atom": 111, "magnetic_order": "none"}, "notes_on_the_results": {"notes": ["In 10²¹ V/m², Vzz comes out as −0.08 (asymmetry 0.00) at Mo. That isn't given as a value, since it changes much with the k-points.", "By Löwdin's projections, Al1's p orbital along the axis of Vzz holds 0.87 electrons, and the two across it 0.81 each on average; Al2's p orbital along the axis of Vzz holds 0.94 electrons, and the two across it 0.76 each on average. These counts move charge from anions to cations, so they compare only between sites with like neighbours, and to about 0.03 electron. In our tests an imbalance of under 0.2 electron followed the gradient poorly.", "At Zn1 and Zn2, a coarser mesh of k-points may change the gradient by up to a quarter, or by 0.04 × 10²¹ V/m² where it is small."]}, "run_times": {"this_property": ["r²SCAN single point with electric field gradients (14 atoms, 864 k-points): 14 s on 16 vCPUs (AMD EPYC).", "r²SCAN single point with electric field gradients (14 atoms, 8×8×8 k-mesh): 37 s on 4 vCPUs (Intel Xeon).", "r²SCAN single point (14 atoms, 8×8×8 k-mesh): 20 s on 4 vCPUs (AMD EPYC).", "Together these used 7.5 vCPU-minutes."]}}